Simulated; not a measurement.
{"formula": "Cu2CdGeS4", "space_group": "I-42m", "property": "band gap", "method": {"name": "HSE06, without phonons or spin–orbit coupling, but for the values that name the coupling", "program": "dft", "known_error": "In our tests on 80 compounds of Cu or Ag, HSE06 missed the measured gap by 0.35 eV on average, and was usually too narrow."}, "structure": {"cell": {"a": 5.495, "c": 10.474}, "sites": [["Cu", "4d", 0, 0.5, 0.25], ["Cd", "2a", 0, 0, 0], ["Ge", "2b", 0, 0, 0.5], ["S", "8i", 0.2267, 0.2267, 0.3663]], "relaxed_in": "r²SCAN", "starting_structure": "a calculated one from the Alexandria database"}, "values": {"band_gap_eV": 1.6, "gap_type": "direct", "valence_top_at": "Γ", "conduction_bottom_at": "Γ", "least_direct_gap_eV": 1.6, "band_gap_with_spin_orbit_eV": 1.58}, "measured": ["Measured on Cu2CdGeS4 (orthorhombic wurtzite-like, Pmn21): band gap 2.05 eV (quoted from earlier experiment).", "Measured on Cu2CdGeS4 (orthorhombic, Pmn21): band gap 2.05 eV."], "ground_state": {"method": "r²SCAN", "program": "dft", "energy_above_hull_meV_per_atom": 0, "band_gap_eV": 0.76, "magnetic_order": "none"}, "notes_on_the_results": {"notes": ["The gap with spin–orbit coupling is HSE06's, less the 0.02 eV that the coupling takes from the gap in r²SCAN on this structure."]}, "run_times": {"this_property": ["HSE06 single point with band energies (8 atoms, 5×5×5 k-mesh, bands at 1 k-point): 45 s on 16 vCPUs (AMD EPYC).", "r²SCAN+SOC single point with band energies (8 atoms, 5×5×5 k-mesh, with a search for the band edges over many further k-points): 16 s on 16 vCPUs (AMD EPYC).", "Together these used 16 vCPU-minutes.", "Of these, the runs added for a study of the band edges with spin–orbit coupling (methods run: r²SCAN+SOC) used 4.3 vCPU-minutes.", "A calculation may also rest on runs that weren't added for it."]}}